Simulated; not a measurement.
{"formula": "CaZn2", "space_group": "Imma", "property": "relaxed structure and ground state", "method": {"name": "RPBE", "program": "dft", "in_general": "The crystal is relaxed with density functional theory in a plane-wave PAW code, using RPBE, a GGA functional, with spin. DFT starts from a learned potential's guess (PET-MAD or PET-OMat) where that lies near the starting structure, and from the starting structure too where the guess goes far. A few collinear magnetic orders are tried wherever a moment survives, and the relaxation keeps the starting symmetry unless such an order lowers it. All this is at 0 K, for perfectly ordered crystals, without zero-point energy, spin–orbit coupling, a Hubbard U or long-range dispersion forces."}, "values": {"volume_Å3_per_atom": 22.41, "density_g_per_cm3": 4.22, "formation_energy_eV_per_atom": -0.292, "band_gap_eV": 0.0, "magnetic_order": "none"}, "structure": {"cell": {"a": 4.653, "b": 7.485, "c": 7.723}, "sites": [["Ca", "4e", 0, 0.25, 0.0475], ["Zn", "8h", 0, 0.0586, 0.6648]], "relaxed_in": "RPBE", "starting_structure": "a calculated one from the Materials Project", "before_relaxation": {"space_group": "Imma", "cell": {"a": 4.549, "b": 7.343, "c": 7.431}, "sites": [["Ca", "4e", 0, 0.25, 0.0527], ["Zn", "8h", 0, 0.0642, 0.6635]]}}, "notes_on_the_results": {"notes": ["Relaxed CaZn₂: space group Imma, 6 atoms in the primitive cell, 22.41 Å³ per atom, 4.22 g/cm³", "Neighbours: Ca has 12 Zn at 3.19 to 3.40 Å and 4 Ca (2 at 3.81 and 2 at 3.90 Å). Zn has 4 Zn (2 at 2.67, 1 at 2.69 and 1 at 2.86 Å) and 6 Ca at 3.19 to 3.40 Å.", "Formation energy: −0.292 eV per atom, from fcc Ca (space group Fm-3m) and hcp Zn (space group P6_3/mmc).", "Magnetism: no moments. No lower state came from starting with parallel or opposed spins.", "Band gap (RPBE): none, so it is a metal. The density of states at the Fermi level, averaged over about 0.1 eV, is 0.55 per eV per atom."]}, "run_times": {"this_calculation": ["RPBE single point, 11 runs: from 5 s (6 atoms, 75 k-points, spin-polarised) to 15 s (12 atoms, 128 k-points, spin-polarised, light settings) on 4 vCPUs, summing to 92 s.", "RPBE relaxation (6 atoms, 320 k-points, 6 steps): 10 s on 4 vCPUs (AMD EPYC).", "RPBE relaxation (6 atoms, 768 k-points, 5 steps): 6 s on 16 vCPUs (AMD EPYC).", "RPBE single point with band energies (6 atoms, 360 k-points, bands at 231 k-points): 9 s on 4 vCPUs (AMD EPYC).", "Together these used 9.0 vCPU-minutes."]}}